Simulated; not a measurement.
{"formula": "Cu2MgGeTe4", "space_group": "I-42m", "property": "point defect", "of": {"defect": "interstitial H"}, "method": {"name": "r²SCAN+rVV10 supercell at one k-point, searched from several starting structures in PBEsol, corrected for its size, and set against HSE06's band edges", "program": "VASP 6.6.1, with our DFT code for the band edges and the permittivity, and pydefect 0.10.1 for the correction", "known_error": "Hydrogen's levels were 0.07 eV from measured ones on average in eight semiconductors; formation energies were 0.5 eV off for Schottky and Frenkel pairs, nearly all in halides, and a like calculation of neutral oxygen vacancies was 0.8 eV off."}, "notes": ["Charges from +1 to −1 were calculated, in a supercell of 48 atoms whose images lie 11.4 Å apart. There, at one mean-value k-point, away from Γ, VASP relaxed eleven defect structures with PBEsol, and then, with r²SCAN+rVV10, the best at each charge that the defect held. A relaxation stops, often at its first step in the second functional, once it is predicted to gain under 4 meV more in the first or 8 meV in the second, and that gain is counted. One that runs out of steps may have up to 50 meV left. The size correction (after Kumagai and Oba) uses a static permittivity of 11.1 to 12.3 by axis, from our DFT code's perturbation theory with r²SCAN. That functional gives this crystal a direct gap of only 0.43 eV, so the permittivity is a rough one, from a coarse k-mesh that avoids the points of high symmetry.", "H₂ is taken as no richer than at 1000 K and 1 bar, and all else is at 0 K.", "Only its likeliest places were calculated, so a lower one may have been missed. Only the nearest neighbours are listed, so longer bonds may be left out.", "The remaining notes are on the crystal's structure and ground state.", "The ground state's two gaps alone don't show whether spin–orbit coupling has inverted the bands.", "r²SCAN+rVV10 puts Cu's and Ag's filled d levels too high, so such a compound's gap is typically 0.6 to 1.1 eV too narrow, and can close.", "With spin–orbit coupling a gap in r²SCAN+rVV10 is usually too narrow, unless the bands are inverted, so it needn't be nearer the real one than the gap without."], "caution": "Some of these results are doubtful; see the notes after them.", "structure": {"cell": {"a": 6.142, "c": 11.887}, "sites": [["Cu", "4d", 0, 0.5, 0.25], ["Mg", "2a", 0, 0, 0], ["Ge", "2b", 0, 0, 0.5], ["Te", "8i", 0.2379, 0.2379, 0.3636]], "relaxed_in": "r²SCAN+rVV10", "starting_structure": "a calculated one from the Alexandria database"}, "values": {"host_band_gap_eV": 0.88, "stable_charges": [1, -1], "transition_levels": [{"charges": "+1/-1", "above_valence_band_eV": 0.51, "below_conduction_band_eV": 0.37}], "formation_energy_with_fermi_level_at_valence_band_top_eV": {"+1": 1.34, "-1": 2.35}, "formation_energy_with_fermi_level_in_mid_gap_eV": 1.78, "growth_for_these_energies": {"favours_the_defect": "most", "chemical_potentials_from_elements_at_0_K_eV": {"H": -0.71}, "in_equilibrium_with": ["H₂ gas at 1000 K and 1 bar"]}}, "ground_state": {"method": "r²SCAN+rVV10", "program": "our DFT code", "energy_above_hull_meV_per_atom": 31, "magnetic_order": "none"}, "notes_on_the_results": {"notes": ["Aligned by the mean electrostatic potential, HSE06's valence-band top lies 0.41 eV below r²SCAN+rVV10's, and its conduction-band bottom 0.10 eV above r²SCAN+rVV10's, whose gap is 0.36 eV with the supercell's settings. These values leave out spin–orbit coupling, which narrows the ground state's gap by 0.15 eV. Unless it is said below, a deep level stays put while those edges move, so its depth changes by that edge's shift.", "The level (+1/−1) takes more than one electron at once (negative U), and there the charge 0 lies 0.34 eV higher by a hydrogen-like estimate.", "At a charge of +1, it has 1 Cu at 1.73 Å and 1 Te at 1.78 Å. At a charge of −1, it has 1 Ge at 1.62 Å, and one Ge atom has moved 0.9 Å towards it.", "At a charge of +1 at least one starting structure didn't settle, or rearranged the whole cell, and is left out."]}, "run_times": {"this_property": ["Our DFT code, r²SCAN single point, 2 runs (8 atoms): 12 s (75 k-points) and 17 s (200 k-points) on 4 vCPUs (Intel Xeon 6975P-C).", "Our DFT code, r²SCAN single point with band energies, 3 runs (8 atoms): from 18 s (75 k-points, bands at 4 k-points) to 72 s (5×5×5 k-mesh, bands at 70 k-points) on 4 vCPUs, summing to 1.9 min.", "Our DFT code, HSE06 single point with band energies (8 atoms, 75 k-points, bands at 2 k-points): 58 s on 16 vCPUs (AMD EPYC).", "Our DFT code, HSE06 single point (8 atoms, 75 k-points): 30 s on 16 vCPUs (AMD EPYC).", "Our DFT code, r²SCAN DFPT permittivity and Born charges with their ground state (8 atoms, 32 k-points): 7.1 min on 4 vCPUs (Intel Xeon 6975P-C).", "Our DFT code, r²SCAN DFPT Γ-point phonons with their ground state (8 atoms, 32 k-points): 16 min on 4 vCPUs (AMD EPYC 9R45).", "pydefect, finite-size charge corrections, 11 runs: 2 s each on 4 vCPUs (Intel Xeon), summing to 22 s.", "Its runs, timed or not, include those on the perfect crystal, and any on an element, but not those behind its hull of competing phases."]}}